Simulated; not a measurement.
{"formula": "Si", "space_group": "Fd-3m", "property": "point defect", "of": {"defect": "Ru on Si's site"}, "method": {"name": "r²SCAN supercell at one k-point, searched from several starting structures in PBEsol, corrected for its size, and set against HSE06's band edges, with the energies of the states that are stable or nearly so from a larger supercell of 128 atoms", "program": "VASP 6.6.1, with our DFT code for the band edges and the permittivity, and pydefect 0.10.1 for the correction", "known_error": "Twenty-nine levels of Ti to Cu, nearly all in tetrahedral semiconductors, were 0.2 eV from measured ones on average, but both in gaps of over 3.5 eV were 0.8 too high; formation energies were 0.5 eV off for Schottky and Frenkel pairs, nearly all in halides, and a like calculation of neutral oxygen vacancies was 0.8 eV off; those tests had no larger supercell and no 4d or 5d guest."}, "notes": ["Each charge's spin was chosen at a k-point that splits degenerate levels, and in PBEsol unless another came close there, so a higher one may be the true one. Only the nearest neighbours are listed, so longer bonds may be left out."], "caution": "Some of these results are doubtful; see the notes after them.", "structure": {"origin_choice": 2, "cell": {"a": 5.444}, "sites": [["Si", "8a", 0.125, 0.125, 0.125]], "relaxed_in": "r²SCAN", "starting_structure": "a measured one from the Crystallography Open Database"}, "values": {"host_band_gap_eV": 1.15, "stable_charges": [0], "further_charges_may_be_stable": true, "transition_levels": [], "formation_energy_with_fermi_level_at_valence_band_top_eV": {"0": 2.64, "-1": 3.81, "-2": 5.37}, "formation_energy_with_fermi_level_in_mid_gap_eV": 2.64, "growth_for_these_energies": {"favours_the_defect": "most", "chemical_potentials_from_elements_at_0_K_eV": {"Ru": -1.7, "Si": 0.0}, "in_equilibrium_with": ["solid RuSi₂ from the Materials Project"]}}, "ground_state": {"method": "r²SCAN", "program": "our DFT code", "energy_above_hull_meV_per_atom": 0, "magnetic_order": "none"}, "notes_on_the_results": {"notes": ["Charges from 0 to −4 were calculated, in a supercell of 54 atoms whose images lie 11.5 Å apart. There, at one mean-value k-point, away from Γ, VASP relaxed 16 defect structures with PBEsol, and then, with r²SCAN, the best at each charge that the defect held. A relaxation stops, often at its first step in the second functional, once it is predicted to gain under 4 meV more in the first or 8 meV in the second, and that gain is counted. One that runs out of steps may have up to 50 meV left. The size correction (after Kumagai and Oba) uses a static permittivity of 11.7.", "Aligned by the mean electrostatic potential, HSE06's valence-band top lies 0.27 eV below r²SCAN's, and its conduction-band bottom 0.09 eV above r²SCAN's, whose gap is 0.79 eV with the supercell's settings. Unless it is said below, a deep level stays put while those edges move, so its depth changes by that edge's shift.", "With r²SCAN, VASP also relaxed the states that are stable or nearly so in a larger supercell, of 128 atoms whose images lie 15.4 Å apart, and corrected them likewise. That changed their energies by +0.02 eV at 0, +0.11 eV at −1 and +0.18 eV at −2. The results include those changes, while the structures and any other state's energy are the first cell's. Counting from the valence-band top, the first cell alone gave (0/−1) at 1.07 eV.", "The defect is neutral at every Fermi level, with no level in the gap. No negative state was found to be stable in the gap (though the crossing (0/−1) lies only 0.02 eV inside the conduction band).", "At a charge of 0, it has 4 Si at 2.33 Å, where Si had 4 Si at 2.36 Å.", "Where Ru has a partly filled d or f shell, its levels are less sure, since r²SCAN misplaces such a shell. No run was made at a positive charge, since the search stops where PBEsol shows no level of the defect's own for more holes, so such a state isn't ruled out.", "The functionals r²SCAN, HSE06 and DD-RSH-CAM agree that this defect stays neutral, with no donor or acceptor level. Further charges may be stable in each. These results aren't independent: each hybrid starts from r²SCAN's structures and spins and tries no other charge, and r²SCAN takes HSE06's band edges.", "Across a series of dopants on Si's site in this crystal, r²SCAN, HSE06 and DD-RSH-CAM agree on the trend of the levels that all three give as values. Among 11 dopants, 61 pairs of those levels have the same charges and lie at least 5% of the gap apart in some functional, and all three put 61 of these pairs in the same order. That leaves out any level that one of them doesn't settle, on which they may agree less. On whether a dopant can turn positive, negative, both or neither anywhere in the gap, they agree for 14 of the 19 whose stable charges all three give.", "The remaining notes are on the crystal's structure and ground state.", "At its size, the gap in r²SCAN is typically 20 to 40% too narrow, by our tests, and can be under half the real one."]}, "run_times": {"this_property": ["Our DFT code, r²SCAN single point (2 atoms, 6×6×6 k-mesh): 5 s on 4 vCPUs (Intel Xeon).", "Our DFT code, HSE06 single point with band energies (2 atoms, 7×7×7 k-mesh, bands at 3 k-points): 4 s on 16 vCPUs (Intel Xeon).", "Our DFT code, r²SCAN single point with band energies (2 atoms, 432 k-points, bands at 4 k-points): 5 s on 4 vCPUs (Intel Xeon).", "Our DFT code, r²SCAN DFPT Γ-point phonons, permittivity and Born charges with their ground state (2 atoms, 7×7×7 k-mesh, 12×12×12 k-mesh for the density and further k-points of its own for the field's response): 14 s on 4 vCPUs (Intel Xeon).", "pydefect, finite-size charge corrections, 17 runs: 1 to 3 s each on 4 vCPUs (AMD EPYC), summing to 31 s.", "Its runs, timed or not, include those on the perfect crystal, and any on an element, but not those behind its hull of competing phases."]}}